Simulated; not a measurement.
{"formula": "Sr2Pd4Sb3P", "space_group": "P-4m2", "property": "plasma frequency and Fermi velocity", "method": {"name": "r²SCAN", "program": "The DFT code and BoltzTraP2 26.3.1", "known_error": "In our tests on 28 metals, its plasma frequencies missed the measured ones by 13% in the median and were mostly too high, most of all in the magnets Fe and FeSn, at 1.7 and 2.6 times the measured."}, "notes": ["BoltzTraP2 interpolated the bands from 594 irreducible k-points. The sums over the Fermi surface are at 300 K, without spin–orbit coupling. The plasma frequency is Drude's, unscreened. All electrons are taken to have one mean free path λ, which isn't calculated. Correlations that make electrons heavier are left out."], "structure": {"cell": {"a": 4.606, "c": 10.495}, "sites": [["Sr", "2g", 0, 0.5, 0.2549], ["Pd", "1a", 0, 0, 0], ["Pd", "1b", 0.5, 0.5, 0], ["Pd", "2g", 0, 0.5, 0.6145], ["Sb", "1c", 0.5, 0.5, 0.5], ["Sb", "2g", 0, 0.5, 0.8677], ["P", "1d", 0, 0, 0.5]], "relaxed_in": "r²SCAN", "starting_structure": "a calculated one from the Alexandria database"}, "values": {"plasma_frequency_eV": 3.95, "rms_fermi_velocity_1e5_m_per_s": 5.44, "resistivity_times_mean_free_path_1e-16_ohm_m2": 19.5, "lowest_plasma_frequency_eV": 2.29, "highest_plasma_frequency_eV": 4.56, "resistivity_times_mean_free_path_along_best_axis_1e-16_ohm_m2": 14.9, "resistivity_times_mean_free_path_along_worst_axis_1e-16_ohm_m2": 52.1}, "ground_state": {"method": "r²SCAN", "program": "dft", "energy_above_hull_meV_per_atom": 48, "magnetic_order": "none"}, "notes_on_the_results": {"notes": ["The plasma frequency is 4.56 eV in the ab plane and 2.29 along c, with a root mean square of 3.95. On their own k-mesh, these sums have 0.45 states per eV and atom at the Fermi level.", "The resistivity times λ is 14.9 × 10⁻¹⁶ Ω m² in the ab plane and 52.1 along c, with a harmonic mean of 19.5."]}, "run_times": {"this_property": ["r²SCAN single point with band energies (10 atoms, 196 k-points, bands at 40 k-points): 29 s on 4 vCPUs (AMD EPYC).", "r²SCAN single point with band energies, 6 runs (10 atoms, 196 k-points): from 14 s (bands at 105 k-points) to 54 s (bands at 320 k-points) on 16 vCPUs (AMD EPYC), summing to 3.7 min.", "BoltzTraP2, band interpolation and Boltzmann transport, 4 runs (10 atoms): from 6 s (5 bands, 40 irreducible k-points) to 9 s (6 bands, 594 irreducible k-points) on 4 vCPUs (AMD EPYC), summing to 29 s.", "Together these used 63 vCPU-minutes."]}}